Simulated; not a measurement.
{"kind": "the pinning of a ferroelectric domain wall by a point defect", "material": "PbTiO₃", "phase": "the tetragonal perovskite (P4mm), whose non-polar parent is cubic", "condition": "on its own relaxed lattice", "wall": "head-to-tail 90° wall on (101)", "defect": "Fe in place of Ti, with a charge of −1", "site": "at (0.5, 0.5, 0.5) of the non-polar parent's cell", "method": "Plane-wave PAW DFT at 0 K, with no applied field and no zero-point energy, in our DFT code, whose builds are named with the runs below. The main method is r²SCAN+rVV10, on whose forces the structures were relaxed. The periodic cell has 260 sites and two walls, and is 37 Å long. Its vectors are held at the clean cell's for each place. The defect repeats every 9.6 Å along the wall, one to 89 Å², and every energy is for that area. A uniform background balances its charge, with no correction. Its images make a charged sheet, whose field can attract a wall that is more polarisable than a domain. One wall was put at 7 places, 1.4 Å apart. At each, the defect began on its own site, wherever the switching had carried that, and its diffusion wasn't searched. Deep in a domain the defect lies 10.0 Å or more from either wall. Each time DFT relaxed it, the learned potential PET-MAD then relaxed 11 shaken copies, and DFT tried the lowest other forms that it found, and those from the wall's other places, if any. These walls slide easily, so each was held in place by one weighted sum of the polar shifts about it, with steps that PET-MAD proposed, and the barriers are read from those seven energies, which makes them lower bounds. At the lowest place the wall was then let go. The values in r²SCAN, PBEsol, LDA and HSE06 are single points on the main method's structures, which tend to agree better than separate relaxations would. In one test such points' barriers in the LDA and HSE06 changed by 15 mJ/m² with the cell's length, which is more than this wall's whole barrier, so those aren't given. Our DFT code's energies are on a shifted 2×2×1 k-mesh, at a cutoff of 540 eV (510 in HSE06). Its search for lower electronic states was on for each of those points, and the defect's were spin-polarised.", "numerical_checks": "For 55 cases in AlN, GaN and ZnO, a cell of 1.5 or 2 times the area, with longer columns, changed 54 bindings by 0.012 eV on average (7% of their mean size, and 0.15 eV at most, though some under 0.04 eV rose by half or more), and one by 0.22 eV, or 46% (GaN's N vacancy with a charge of +3, which took another form in the wider cell). But the barrier through the defect, less the clean wall's, fell in 46 of the 47 that have one, on average by about 100% of its mean size, and in nine enough to change its sign. For three defects in PbTiO₃, at 2.25 times the area, those two changes were 27% and 87%. For six at HfO₂'s Pbca wall, at twice the area, they were 7% and 104%, and for a charged vacancy the second changed sign. At another of HfO₂'s (010) walls three bindings fell by 8 to 38%, most for a charged vacancy that had held the wall partway through a step. So barriers, and such bindings, hold only for the cell that is named. Other walls of fluorites, and the niobates, hadn't been compared so. In 16 cases VASP's bindings on the same structures differed by 4% on average. Three times as many shaken copies changed none of 15 defects in AlN, HfO₂ and PbTiO₃ by over 1 meV, but shakes can miss a lower form altogether. Only fluorites can have had such starts, and the method says if they did. ", "series": ["The head-to-tail 90° wall on (101), in PbTiO₃, on its own relaxed lattice, with a defect at (0.5, 0.5, 0.5) of the non-polar parent's cell, in a supercell of 260 sites, changing the defect"], "lab_check": "No measured barrier or binding energy was found, nor any directly measured wall energy, so those are unchecked. The check on walls' widths was missed. In the main method PbTiO₃'s 90° wall has a width 2ξ of 3.5 Å, against 10 to 15 Å imaged at room temperature (65 to 77% less), and its energy of 70 mJ/m² is 40% above an estimate from those images (both as quoted in arXiv:cond-mat/0109257). Its 180° wall on SrTiO₃'s lattice goes from −90% to +90% in 1.4 cells, against 2 to 3 (arXiv:2209.01912). BaTiO₃'s 90° wall couldn't be compared, since its unstrained tetragonal phase is unstable at 0 K. PbTiO₃'s c/a is 1.086 in the main method and 1.167 in plain r²SCAN, against 1.064 at room temperature (2 and 10% more; doi:10.1107/S2052520616005114). Fe paired with an oxygen vacancy pins walls more than Nb does, as the hardening of PZT suggests (PMC5458888).", "doubts": ["Some of these results are doubtful; see the notes after them."], "frame": "The wall lies in the xy plane, with the domain A above it and B below, and a step moves it upwards, so that B grows. From the non-polar parent, A's cations are shifted against its anions towards +x, and B's towards −x, and at a 90° wall both towards +z as well. A row is a line of atoms along x.", "meanings": "The binding energy is how far the lowest of the wall's places lies below the defect deep in the domain that it prefers. It's about zero or negative for a defect that repels the wall. The highest climb is the largest rise from any place to a later one as the wall passes, where steps beyond those calculated are taken to have the clean barrier.", "binding_energy_eV": {"r²SCAN+rVV10": 0.044, "r²SCAN": 0.047, "PBEsol": 0.039, "LDA": 0.044, "HSE06": 0.054}, "energy_deep_in_B_less_that_deep_in_A_eV": {"r²SCAN+rVV10": 0.001, "r²SCAN": 0.002, "PBEsol": 0.003, "LDA": 0.007, "HSE06": 0.006}, "clean_wall's_barrier_eV": {"r²SCAN+rVV10": 0.043, "r²SCAN": 0.047, "PBEsol": 0.047}, "highest_climb_to_pass_the_defect_upwards_and_downwards_eV": {"r²SCAN+rVV10": [0.094, 0.088], "r²SCAN": [0.1, 0.094], "PBEsol": [0.1, 0.086]}, "as_the_wall_passes": {"states": ["defect deep in A", "wall 4.3 Å below the defect", "wall 2.9 Å below the defect", "wall 1.5 Å below the defect", "wall 0.1 Å below the defect", "wall 1.4 Å above the defect", "wall 2.7 Å above the defect", "wall 4.2 Å above the defect", "defect deep in B"], "energies_eV": {"r²SCAN+rVV10": [0.0, -0.044, -0.012, -0.026, 0.017, -0.032, 0.05, 0.031], "r²SCAN": [0.0, -0.047, -0.011, -0.028, -0.034, 0.053, 0.034, 0.002], "PBEsol": [0.0, -0.039, 0.003, -0.008, 0.048, -0.015, 0.061, 0.032, 0.003], "LDA": [0.0, -0.044, -0.002, -0.014, 0.04, 0.007], "HSE06": [0.0, -0.054, -0.042, -0.052, 0.037, 0.006]}}, "in_r²SCAN+rVV10": {"clean_wall_energy_mJ_per_m2": 69, "single_domain": {"lattice_Å": {"a": 3.875, "c": 4.21}, "change_of_polarisation_as_the_wall_passes_by_Berry_phases_µC_per_cm2": 142.2}, "deep_in_A": {"Fe in place of Ti": {"distances_to_the_nearest_counter_ions_Å": [1.84, 2.0, 2.02, 2.02, 2.02, 2.6], "Bader_charge": 1.82, "moment_µB": 4.02}, "furthest_move_of_a_host_atom": "O, by 0.19 Å"}, "deep_in_B": {"Fe in place of Ti": {"distances_to_the_nearest_counter_ions_Å": [1.84, 2.0, 2.01, 2.02, 2.03, 2.59], "Bader_charge": 1.82, "moment_µB": 4.02}, "furthest_move_of_a_host_atom": "O, by 0.18 Å"}, "at_the_lowest_of_the_wall's_places": {"Fe in place of Ti": {"distances_to_the_nearest_counter_ions_Å": [1.84, 2.0, 2.02, 2.02, 2.03, 2.58], "Bader_charge": 1.82, "moment_µB": 4.02}, "furthest_move_of_a_host_atom": "O, by 0.18 Å"}}, "from_the_last_filled_level_to_the_first_empty_one_on_the_k-mesh_deep_in_A_deep_in_B_and_at_the_lowest_place_eV": {"r²SCAN+rVV10": [2.14, 2.15, 2.11], "HSE06": [3.18, 3.17, 3.18], "with_the_walls_and_no_defect": {"r²SCAN+rVV10": 2.36, "HSE06": 3.27}}, "structure_in_r²SCAN+rVV10": {"about": "The atoms within 3.9 Å of the defect at the lowest of the wall's places, in Å from it.", "atoms": ["Fe 0.000 0.000 0.000", "O 1.367 -0.001 1.236", "O -1.632 0.000 1.153", "O -0.304 1.968 -0.313", "O -0.305 -1.968 -0.314", "O 1.029 -0.001 -1.751", "O -1.886 0.000 -1.759", "Pb -0.230 1.904 -2.726", "Pb -0.230 -1.904 -2.726", "Pb -2.750 -1.906 0.062", "Pb -2.749 1.907 0.062", "Pb 2.895 -1.911 0.087", "Pb 2.896 1.912 0.086", "Pb 0.336 1.908 2.892", "Pb 0.336 -1.908 2.892", "Ti -2.647 0.000 2.801", "Ti 2.538 0.000 -2.903", "Ti -0.050 -3.873 -0.034", "Ti -0.050 3.873 -0.034"]}, "notes_on_the_results": {"doubts": ["The potential steps by 0.14 V at the wall, and the periodic cell distorts that, which can move this charged defect's energies by about 0.07 eV."]}, "run_times": ["r²SCAN+rVV10 relaxation of the unit cell in our DFT code, with starts or steps proposed by the learned potential PET-MAD, and its Berry phases (5 atoms): 31 s on 8 vCPUs (AMD EPYC).", "r²SCAN+rVV10 relaxations and elastic bands of a clean wall in our DFT code, with starts or steps proposed by the learned potential PET-MAD (65 atoms): 1,743 s on 8 vCPUs (AMD EPYC).", "r²SCAN+rVV10 single points in our DFT code, with a search for lower electronic states (65 atoms): 338 s on 8 vCPUs (AMD EPYC).", "r²SCAN+rVV10 relaxations of the clean wall in the defect's cell, in our DFT code, with starts or steps proposed by the learned potential PET-MAD (260 atoms): 2,021 s on 60 vCPUs (Intel Xeon).", "r²SCAN+rVV10 relaxations of the defect with the wall at one place, in our DFT code, with starts or steps proposed by the learned potential PET-MAD, 10 runs (260 atoms): 175 to 1,746 s each on 32 vCPUs (AMD EPYC).", "r²SCAN+rVV10 relaxations in our DFT code, where the defect's forms at the wall's places differed, from each other's: 8 s on 32 vCPUs (AMD EPYC).", "r²SCAN+rVV10 single points in our DFT code, with a search for lower electronic states, 2 runs (260 atoms): 850 to 7,198 s each on 32 vCPUs (AMD EPYC).", "r²SCAN single points in our DFT code, with a search for lower electronic states, 2 runs (260 atoms): 750 to 6,474 s each on 32 vCPUs (AMD EPYC).", "PBEsol single points in our DFT code, with a search for lower electronic states, 2 runs (260 atoms): 233 to 4,539 s each on 32 vCPUs (AMD EPYC).", "LDA single points in our DFT code, with a search for lower electronic states, 2 runs (260 atoms): 182 to 3,714 s each on 32 vCPUs (AMD EPYC).", "HSE06 single points in our DFT code, with a search for lower electronic states (260 atoms): 4,630 s on 60 vCPUs (Intel Xeon).", "HSE06 single points in our DFT code, with a search for lower electronic states (260 atoms): 942 s on one H200."]}